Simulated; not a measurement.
{"formula": "Ti3Ni4Sb4", "space_group": "I-42m", "property": "surface energy and band edges", "of": {"face": "(1 1 0)", "terminations": ["Ni, with Ti2Sb2 at 0.12 Å beneath it as cut", "TiNi2Sb2, with Ni at 1.96 Å beneath it as cut"]}, "method": {"name": "r²SCAN on a slab, with HSE06 for the band edges that are marked so", "program": "dft", "known_error": "In our tests on ten faces, ionisation energies were on average 0.4 eV off in HSE06 and 0.8 in r²SCAN, and up to 1.1 and 1.7 too low (MgO), and seven faces' affinities 0.3 and 0.4 eV off on average, and up to 0.9 and 1.2; the surface energy is untested."}, "notes": ["The slab has no spin, so any moment that Ni would take up at the face is left out.", "The band edges given are the crystal's own.", "The surface stress is rough: in our test on one face of a metal, it went from 0.8 to 1.9 N/m with the mesh and the thickness.", "The slab's two sides differ, so its energy and stress are their means, and any pair of numbers is in the order of the terminations.", "The slab is bare and stoichiometric. A learned potential (PET-OMat) chose its cut and starting positions, from which r²SCAN relaxed it, with its middle held. A reconstruction may have been missed.", "The values leave out spin–orbit coupling."], "caution": "Some of these results are doubtful; see the notes after them.", "structure": {"cell": {"a": 5.878, "c": 11.621}, "sites": [["Ti", "2a", 0, 0, 0], ["Ti", "4d", 0, 0.5, 0.25], ["Ni", "8i", 0.236, 0.236, 0.1295], ["Sb", "4c", 0, 0.5, 0], ["Sb", "4e", 0, 0, 0.2641]], "relaxed_in": "r²SCAN", "starting_structure": "a calculated one from the Open Quantum Materials Database", "slab": {"atoms": 55, "thickness_A": 20.8, "surface_cell": {"a": 7.14, "b": 7.14, "gamma": 108.8}}}, "values": {"mean_surface_energy_J_per_m2": 1.65, "ionisation_energy_eV": [4.67, 4.7], "electron_affinity_eV": [3.95, 3.98], "ionisation_energy_hse06_eV": [4.63, 4.88], "electron_affinity_hse06_eV": [3.8, 4.06], "work_function_eV": [4.29, 4.32], "mean_tensile_surface_stress_averaged_over_directions_N_per_m": 1.1, "outer_atoms_move_out_from_slab_middle_A": [{"Ni": -0.31}, {"Ni": -0.17, "Ti": -0.2, "Sb": 0.15}]}, "ground_state": {"method": "r²SCAN", "program": "dft", "energy_above_hull_meV_per_atom": 0, "magnetic_order": "none"}, "notes_on_the_results": {"notes": ["The slab has no gap, because its faces have states of their own or charge passes between them. Moments or a larger reconstruction could open a gap and lower the energy.", "HSE06 was run on a mesh that is coarse for a slab with no gap, so its band edges are less sure.", "The cut breaks 12.4 Ti–Sb (2.94 Å), 8.3 Ni–Sb (2.51 to 2.57 Å) and 6.2 Ti–Ni (2.47 to 2.51 Å) bonds per nm², for the two new faces together.", "The remaining notes are on the crystal's structure and ground state.", "Without spin–orbit coupling, a narrow gap in r²SCAN of a compound of Sb, Te, Hg or Tl can be too wide as well as too narrow."]}, "run_times": {"this_property": ["The learned potential PET-OMat, first guess at the structure, which DFT may not use (11 atoms): 9 s on 4 vCPUs (AMD EPYC).", "The learned potential PET-OMat, screening and relaxations of candidate slabs, 4 runs (at most 128 atoms): from 56 s (1 face) to 4.4 min (12 faces) on 16 vCPUs (AMD EPYC), summing to 8.0 min.", "r²SCAN single point, 27 runs: from 17 s (44 atoms, 6 k-points, cell with vacuum) to 1.8 min (55 atoms, 64 k-points, cell with vacuum) on 16 vCPUs (AMD EPYC), summing to 24 min.", "r²SCAN single point, 8 runs: from 23 s (11 atoms, 144 k-points) to 70 s (22 atoms, 105 k-points) on 4 vCPUs (AMD EPYC), summing to 4.9 min.", "r²SCAN relaxation in a fixed cell, 16 runs (cell with vacuum): from 18 s (22 atoms, 16 k-points, 4 steps) to 2.5 min (66 atoms, 12 k-points, 6 steps) on 16 vCPUs (AMD EPYC), summing to 17 min.", "HSE06 single point with band energies (11 atoms, 75 k-points, bands at 3 k-points): 34 s on 16 vCPUs (AMD EPYC).", "r²SCAN single point with band energies, 2 runs (11 atoms, bands at 1 k-point): 11 s (75 k-points) and 13 s (5×5×5 k-mesh) on 4 vCPUs (AMD EPYC).", "r²SCAN single point with band energies, 2 runs (66 atoms, cell with vacuum): 2.8 min (12 k-points, bands at 17 k-points) and 3.1 min (15 k-points, bands at 18 k-points) on 16 vCPUs (AMD EPYC).", "HSE06 single point, 6 runs (cell with vacuum): from 76 s (22 atoms, 16 k-points) to 3.5 min (44 atoms, 6 k-points) on 16 vCPUs (AMD EPYC), summing to 13 min.", "Together these used 19 vCPU-hours.", "These runs were for 6 cuts of its faces together."]}}